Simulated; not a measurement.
{"formula": "Ac4N2Te2S", "space_group": "C2/m", "property": "refractive index and optical absorption", "method": {"name": "r²SCAN+rVV10 by independent particles, moved to HSE06's gap, without excitons, local fields, phonons or spin–orbit coupling", "program": "dft", "known_error": "In our tests on 54 crystals with direct gaps over 1.2 eV, it missed the refractive index measured below the gap by 3% on average, while Abbe numbers were about a quarter too high, and absorption near the edge was often only half the measured."}, "notes": ["If p, d or f levels of Te form a band edge, spin–orbit coupling mixes them, which can brighten a weak or forbidden transition, though not one that parity forbids, and can shrink the spread between polarisations.", "The onsets share the error of HSE06's gap. In our tests on 150 semiconductors to which it gave 1 to 4 eV, HSE06 missed the measured gap by 0.3 eV on average, and was up to about 1 eV too narrow in ionic ones.", "The remaining notes are on the crystal's structure and ground state.", "Without spin–orbit coupling, a narrow gap in r²SCAN+rVV10 of a compound of Sb, Te, Hg or Tl can be too wide as well as too narrow."], "caution": "Some of these results are doubtful; see the notes after them.", "values": {"refractive_index_at_long_wavelengths": 2.62, "electronic_permittivity": 6.85, "refractive_index_at_589_nm": 2.96, "refractive_index_at_589_nm_by_polarisation": {"along c": 2.84, "perpendicular to the bc plane": 2.97, "along b": 3.07}, "birefringence_at_long_wavelengths": 0.068, "birefringence_at_589_nm": 0.238, "abbe_number": null, "onset_of_direct_absorption_at_1_per_μm_eV": 2.02, "onset_above_band_gap_eV": 0.5, "onset_of_direct_absorption_at_10_per_μm_eV": 3.33, "direct_absorption_at_589_nm_per_μm": 3.6, "efficiency_of_an_ideal_solar_cell_0.5_μm_thick_by_direct_absorption_percent": 17.5}, "structure": {"cell": {"a": 16.313, "b": 4.311, "c": 7.91, "beta": 109.28}, "sites": [["Ac", "4i", 0.2108, 0, 0.1595], ["Ac", "4i", 0.465, 0, 0.2358], ["N", "4i", 0.3282, 0, 0.0193], ["Te", "4i", 0.1301, 0, 0.5362], ["S", "2a", 0, 0, 0]], "relaxed_in": "r²SCAN+rVV10", "starting_structure": "a calculated one from the Alexandria database"}, "ground_state": {"method": "r²SCAN+rVV10", "program": "dft", "energy_above_hull_meV_per_atom": 0, "magnetic_order": "none"}, "notes_on_the_results": {"notes": ["Every transition is moved up by 0.45 eV, which makes the least direct gap 1.55 eV, as in HSE06. The band gap in HSE06 is 1.52 eV, and without phonons nothing is absorbed between the two.", "The transition across r²SCAN+rVV10's least direct gap, at Γ, is weak: its Kane energy 2|p|²/m is 0.04 eV, as a mean over polarisations. The first transition at that point whose mean Kane energy is 1 eV or more lies 1.88 eV higher.", "Direct absorption that is under 1 per μm, but can still matter in a thick piece, begins at the least direct gap of 1.55 eV.", "Some polarisation reaches 1 per μm at 1.99 eV, and at 2.12 eV all of them do, a spread of 0.13 eV. The first polarisation lies along b and the last nearly perpendicular to the bc plane, 90° apart.", "Up to 9 eV, the mean ε₂, smoothed by 0.1 eV, has peaks of 1.3 at 2.3 eV and 11 at 5.7 eV.", "Light of 589 nm lies above the direct gap, so the index there is the real part of a complex one, which we haven't tested and which can change fast with the wavelength. The mean index doesn't rise from 656 nm to 486, where it is 2.85 and 2.82, so it has no Abbe number.", "Sunlight (AM1.5G) offers 28.4 mA/cm² above the band gap of 1.52 eV, of which a film 500 nm thick on a mirror, with no reflection at its front, absorbs 15.8. With only the radiative loss of a perfect absorber with that gap, a film's efficiency would be 17.5%.", "Spin–orbit coupling, which is left out, narrows the least direct gap by 0.14 eV, and may move the onsets by as much."]}, "run_times": {"this_property": ["HSE06 single point with band energies (9 atoms, 80 k-points, bands at 3 k-points): 37 s on 32 vCPUs (Intel Xeon).", "r²SCAN+rVV10 single point with independent-particle optics, 2 runs (9 atoms, 80 k-points): 67 s (1 k-point for the optics, 63 empty bands) and 61 min (95 empty bands, k·p interpolation between the k-points) on 4 vCPUs (Intel Xeon).", "Together these used 4.5 vCPU-hours."]}}